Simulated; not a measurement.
{"formula": "TlAgSnF6", "space_group": "P312", "property": "effective masses", "method": {"name": "r²SCAN without spin–orbit coupling or phonons, as the bare bands' conductivity masses, averaged over each edge's carriers at 300 K", "program": "The DFT code and BoltzTraP2 26.3.1", "known_error": "We have no test on bands as narrow as its holes', whose masses depend strongly on the functional, and whose real carriers often hop as small polarons, while in our tests the electrons' masses of 12 semiconductors were 8% off HSE06's."}, "notes": ["A carrier's mass is the harmonic mean over directions.", "The distance to the next band is the least at one k-point, among the states within 0.1 eV of the edge.", "A density-of-states mass gives the effective density of states at 300 K, and can lie under the conductivity mass where a band isn't parabolic.", "Spin–orbit coupling on its heavy atoms can change the masses markedly.", "Values are capped at 50 mₑ. A heavier mass is only rough, and the interpolation's noise can make it far too light.", "Coordinates of k are in the reciprocal axes of the conventional cell.", "The remaining notes are on the crystal's structure and ground state.", "r²SCAN puts Cu's and Ag's filled d levels too high, so such a compound's gap is typically 1 to 2 eV too narrow, and can close.", "With spin–orbit coupling a gap in r²SCAN is usually too narrow, so it needn't be nearer the real one than the gap without."], "values": {"electron_mass_mₑ": 0.69, "electron_masses_by_direction_mₑ": {"in the ab plane": 0.66, "along c": 0.77}, "electron_density_of_states_mass_mₑ": 0.67, "effective_density_of_conduction_states_at_300_K_per_cm3": 1.4e+19, "conduction_bottom_at": "A", "distance_to_the_next_conduction_band_eV": 3.01, "hole_mass_mₑ": 43, "hole_masses_by_direction_mₑ": {"in the ab plane": 38, "along c": "over 50"}, "hole_density_of_states_mass_mₑ": 33, "effective_density_of_valence_states_at_300_K_per_cm3": 4.7e+21, "valence_top_at": "near k = (0.66, −0.32, 0.26)", "distance_to_the_next_valence_band_eV": 0.0}, "structure": {"cell": {"a": 6.058, "c": 5.433}, "sites": [["Tl", "1a", 0, 0, 0], ["Ag", "1d", "1/3", "2/3", 0.5], ["Sn", "1f", "2/3", "1/3", 0.5], ["F", "6l", 0.4016, 0.0587, 0.7053]], "relaxed_in": "r²SCAN", "starting_structure": "a calculated one from the Alexandria database"}, "ground_state": {"method": "r²SCAN", "program": "dft", "energy_above_hull_meV_per_atom": 22, "magnetic_order": "none"}, "notes_on_the_results": {"notes": ["Holes, whose edge lies at a point near k = (0.66, −0.32, 0.26): 38.1 mₑ in the ab plane and 57 along c, with a harmonic mean of 42.8. Their density-of-states mass, with all bands and valleys, is 32.7 mₑ. At the edge's own wavevector, the next band lies 0.14 eV lower. Among the states within 0.1 eV of the edge, that vertical distance falls to zero."]}, "run_times": {"this_property": ["r²SCAN single point with band energies, 4 runs (9 atoms, 80 k-points): from 6 s (bands at 1 k-point) to 14 s (bands at 62 k-points) on 4 vCPUs, summing to 44 s.", "r²SCAN single point with band energies, 2 runs (9 atoms, 80 k-points, bands at 320 k-points): 15 to 19 s each on 16 vCPUs (AMD EPYC).", "BoltzTraP2, band interpolation and Boltzmann transport (9 atoms, 3 bands, 112 irreducible k-points): 4 s on 4 vCPUs (Intel Xeon).", "Together these used 12 vCPU-minutes."]}}